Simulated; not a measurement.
{"formula": "ScV2Ru3", "space_group": "P4/mmm", "property": "electric field gradients and quadrupole couplings", "method": {"name": "r²SCAN", "program": "dft", "known_error": "In our tests on 74 crystals, none a known magnet or with a U, 83 quadrupole couplings lay typically 10% from the measured ones, but small ones can be far off, and in four salts with nearly degenerate d orbitals Fe's Mössbauer splittings were mostly 1.6 to 3 times too large."}, "notes": ["The gradients are for atoms at rest. Vzz is the tensor's principal value of largest size. A coupling is the size of eQVzz/h, for the isotope's tabulated quadrupole moment Q (Stone, IAEA, INDC(NDS)-0833, 2021). A site's number counts its element's sites in the structure's order.", "The gradients are those of the magnetic state, whose order, uneven filling of the orbitals or slight distortion can give a site a gradient or an asymmetry that the structure's symmetry forbids. Where it makes a site's atoms differ, the largest is given. An NQR line leaves out the hyperfine field of that order, which would split it."], "caution": "Some of these results are doubtful; see the notes after them.", "values": {"sites": {"Sc": {"Vzz_1e21_V_per_m2": -0.02}, "V": {"Vzz_1e21_V_per_m2": -0.52, "asymmetry": 0.0, "Vzz_axis": "along c", "isotope": "51V", "quadrupole_coupling_size_MHz": 0.657, "highest_NQR_line_MHz": 0.141}, "Ru1": {"Vzz_1e21_V_per_m2": -3.72, "asymmetry": 0.0, "isotope": "101Ru", "quadrupole_coupling_size_MHz": 41.4, "highest_NQR_line_MHz": 12.4}, "Ru2": {"Vzz_1e21_V_per_m2": 3.59, "asymmetry": 0.0, "isotope": "101Ru", "quadrupole_coupling_size_MHz": 40.0, "highest_NQR_line_MHz": 12.0}}}, "structure": {"cell": {"a": 3.035, "c": 9.318}, "sites": [["Sc", "1a", 0, 0, 0], ["V", "2g", 0, 0, 0.3377], ["Ru", "1d", 0.5, 0.5, 0.5], ["Ru", "2h", 0.5, 0.5, 0.1875]], "relaxed_in": "r²SCAN", "starting_structure": "a calculated one from the Alexandria database"}, "ground_state": {"method": "r²SCAN", "program": "dft", "energy_above_hull_meV_per_atom": 15, "magnetic_order": "ferromagnetic", "kind_of_order_is_decided_in_this_method": false}, "notes_on_the_results": {"notes": ["By Löwdin's projections, V's d orbitals hold 3.78 electrons, and dxy + dx²−y² − (dxz + dyz)/2 − dz² is −0.03, with z along the axis of Vzz. These counts move charge from anions to cations, so they compare only between sites with like neighbours, and to about 0.03 electron. A positive imbalance makes Vzz more positive, but uneven p orbitals, which aren't counted, often outweigh it.", "At Sc, Ru1 and Ru2, a coarser mesh of k-points may change the gradient by up to a quarter, or by 0.04 × 10²¹ V/m² where it is small.", "At Sc the asymmetry comes out as 0.00, and 45Sc's coupling and highest NQR line as 0.087 and 0.019 MHz. Only Vzz is given as a value, and it shows only that the gradient is near zero, since in a metal so small a one may be mostly the k-mesh's noise.", "The remaining notes are on the crystal's structure and ground state.", "The magnetic order is undecided, since the lowest states are too close to rank with confidence. DFT often gives a metal weak moments that the real one lacks, so this one's may not be real."]}, "run_times": {"this_property": ["r²SCAN single point with electric field gradients, 2 runs (6 atoms, spin-polarised): 32 s (2,250 k-points) and 40 s (4,332 k-points) on 16 vCPUs (AMD EPYC).", "r²SCAN single point (6 atoms, 1,024 k-points, spin-polarised): 48 s on 4 vCPUs (AMD EPYC).", "Together these used 22 vCPU-minutes."]}}